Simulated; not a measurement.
{"formula": "HgTe", "space_group": "F-43m", "property": "the optical frequencies, with the atoms that move in each", "method": {"name": "lattice dynamics at Γ, starting from the crystal as relaxed in r²SCAN+D3", "program": "our DFT code", "run_in": "r²SCAN+D3", "as_run": ["Our DFT code calculated the vibrations at Γ by perturbation theory in r²SCAN+D3, for the relaxed crystal."], "in_general": "The harmonic frequencies at the zone centre of the primitive cell are calculated in the ground state's own method and magnetic order, for a metal or an insulator. They leave out the longitudinal shift, anharmonicity and the rest of the zone, so they can't show that a crystal is stable. Against 15 or more crystals' measurements, r²SCAN's and HSE06's highest frequency was typically 2 or 3% off, more if soft. Our DFT code gives the force constants, or VASP the forces on displaced atoms, from which our own scripts take them. The scripts impose the crystal's symmetry and the acoustic sum rule, and find the modes."}, "notes": ["Our DFT code calculated the vibrations at Γ by perturbation theory in r²SCAN+D3, for the relaxed crystal."], "structure": {"cell": {"a": 6.532}, "sites": [["Hg", "4a", 0, 0, 0], ["Te", "4c", 0.25, 0.25, 0.25]], "relaxed_in": "r²SCAN+D3", "starting_structure": "a measured one from the Crystallography Open Database"}, "values": {"lowest_optical_vibration_at_Γ_in_cm⁻¹": 105, "highest_vibration_at_Γ_without_the_longitudinal_shift_in_cm⁻¹": 105}, "notes_on_the_results": {"notes": ["Optical vibrations at Γ in cm⁻¹: 105 (×3). Its kinetic energy is 61% Te and 39% Hg.", "Each element's frequency in cm⁻¹, if one of its atoms moved in every primitive cell, all in step, with the other atoms held, as a root mean square over sites and directions: Hg 66 and Te 82. The root mean square of all the frequencies at Γ, with the three acoustic ones as zero, is 75 cm⁻¹."]}, "run_times": {"this_calculation": ["Our DFT code, r²SCAN+D3 DFPT Γ-point phonons with their ground state (2 atoms, 14×14×14 k-mesh): 99 s on 16 vCPUs (Intel Xeon)."]}}